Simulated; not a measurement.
{"formula": "Ca8Bi4H2O", "space_group": "I4/mmm", "property": "refractive index and optical absorption", "method": {"name": "r²SCAN+rVV10 by independent particles, moved to HSE06's gap, without excitons, local fields, phonons or spin–orbit coupling", "program": "dft", "known_error": "In our tests on 54 crystals with direct gaps over 1.2 eV, it missed the refractive index measured below the gap by 3% on average, while Abbe numbers were about a quarter too high, and absorption near the edge was often only half the measured."}, "notes": ["If p, d or f levels of Bi form a band edge, spin–orbit coupling mixes them, which can brighten a weak or forbidden transition, though not one that parity forbids, and can shrink the spread between polarisations.", "The onsets share the error of HSE06's gap. In our tests on 56 compounds of Tl, Pb or Bi, HSE06 without spin–orbit coupling missed the measured gap by 0.5 eV on average, and was usually too wide.", "Coordinates of k are in the reciprocal axes of the conventional cell.", "The remaining notes are on the crystal's structure and ground state.", "Without spin–orbit coupling, the gap in r²SCAN+rVV10 of a compound of Pb, Bi or Po can be far wider than the real one, as it is in PbTe and Bi₂Te₃.", "With spin–orbit coupling a gap in r²SCAN+rVV10 is usually too narrow, so it needn't be nearer the real one than the gap without."], "caution": "Some of these results are doubtful; see the notes after them.", "structure": {"cell": {"a": 4.672, "c": 34}, "sites": [["Ca", "4c", 0, 0.5, 0], ["Ca", "4d", 0, 0.5, 0.25], ["Ca", "4e", 0, 0, 0.0811], ["Ca", "4e", 0, 0, 0.3384], ["Bi", "4e", 0, 0, 0.1779], ["Bi", "4e", 0, 0, 0.432], ["O", "2a", 0, 0, 0], ["H", "4e", 0, 0, 0.2713]], "relaxed_in": "r²SCAN+rVV10", "starting_structure": "a calculated one, made by putting other elements into a structure from the Materials Project or the Crystallography Open Database and relaxing it with the learned potential PET-OMat"}, "values": {"refractive_index_at_long_wavelengths": 2.96, "electronic_permittivity": 8.75, "refractive_index_at_589_nm": 3.63, "refractive_index_at_589_nm_by_polarisation": {"across c": 3.69, "along c": 3.51}, "birefringence_at_long_wavelengths": 0.063, "birefringence_at_589_nm": 0.177, "abbe_number": null, "onset_of_direct_absorption_at_1_per_μm_eV": 1.78, "onset_above_band_gap_eV": 0.53, "onset_of_direct_absorption_at_10_per_μm_eV": 2.35, "direct_absorption_at_589_nm_per_μm": 6.6, "efficiency_of_an_ideal_solar_cell_0.5_μm_thick_by_direct_absorption_percent": 18.7}, "ground_state": {"method": "r²SCAN+rVV10", "program": "dft", "energy_above_hull_meV_per_atom": 3, "magnetic_order": "none"}, "notes_on_the_results": {"notes": ["Every transition is moved up by 0.26 eV, which makes the least direct gap 1.43 eV, as in HSE06. The band gap in HSE06 is 1.25 eV, and without phonons nothing is absorbed between the two.", "The transition across r²SCAN+rVV10's least direct gap, at the zone-boundary point k = (0, 0, 1), is forbidden or nearly so: its Kane energy 2|p|²/m is under 0.01 eV. The first transition at that point whose mean Kane energy is 1 eV or more lies 0.41 eV higher.", "Direct absorption that is under 1 per μm, but can still matter in a thick piece, begins at the least direct gap of 1.43 eV.", "Some polarisation reaches 1 per μm at 1.73 eV, and at 1.97 eV all of them do, a spread of 0.24 eV. By axis, it is first reached at 1.73 eV across c and 1.97 eV along c.", "Up to 8 eV, the mean ε₂, smoothed by 0.1 eV, has a peak of 17 at 3.4 eV.", "Light of 589 nm lies above the direct gap, so the index there is the real part of a complex one, which we haven't tested and which can change fast with the wavelength. The mean index rises by 0.4397 from 656 to 486 nm, for an Abbe number of 6.0, which doesn't count, since the crystal absorbs at or near those wavelengths.", "Sunlight (AM1.5G) offers 37.4 mA/cm² above the band gap of 1.25 eV, of which a film 500 nm thick on a mirror, with no reflection at its front, absorbs 21.5 by direct transitions. With only the radiative loss of a perfect absorber with that gap, a film's efficiency would be 18.7%.", "Spin–orbit coupling, which is left out, narrows the least direct gap by 0.47 eV, and may move the onsets by as much. The absorption at 589 nm could then be much stronger. A solar cell's efficiency could be far from this one."]}, "run_times": {"this_property": ["HSE06 single point with band energies (15 atoms, 49 k-points, bands at 3 k-points): 12 s on 16 vCPUs (AMD EPYC).", "r²SCAN+rVV10 single point with independent-particle optics (15 atoms, 49 k-points, 182 bands, k·p interpolation between the k-points): 81 s on 4 vCPUs (Intel Xeon).", "r²SCAN+rVV10 single point with independent-particle optics (15 atoms, 49 k-points, 1 k-point for the optics, 63 empty bands): 38 s on 4 vCPUs (Intel Xeon).", "Together these used 11 vCPU-minutes."]}}